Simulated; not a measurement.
{"formula": "CoNi14Pt", "space_group": "Amm2", "property": "electric field gradients and quadrupole couplings", "method": {"name": "r²SCAN", "program": "our DFT code", "known_error": "These runs use our DFT code's usual PAW data, as the ground state did."}, "notes": ["The gradients are for atoms at rest. Vzz is the tensor's principal value of largest size. A coupling is the size of eQVzz/h, for the isotope's tabulated quadrupole moment Q (Stone, IAEA, INDC(NDS)-0833, 2021). A site's number counts its element's sites in the structure's order.", "Spin–orbit coupling is left out, which can move the gradients at and beside Pt. In our tests it moved some heavy elements' by next to nothing, and Bi's in Bi₂Se₃ by over half.", "We haven't compared a gradient at Pt with measurement, so the known error doesn't cover it.", "The gradients are those of the magnetic state, whose order, uneven filling of the orbitals or slight distortion can give a site a gradient or an asymmetry that the structure's symmetry forbids. Where it makes a site's atoms differ, the largest is given. An NQR line leaves out the hyperfine field of that order, which would split it.", "The remaining notes are on the crystal's structure and ground state.", "r²SCAN puts the magnetic metals Cr, Fe and Co too low in energy beside many of their compounds, so one that has been made can seem unstable, most of all where that element is among its competing phases.", "r²SCAN can give a metal moments that are too large, or that the real one lacks, and can choose the wrong order."], "caution": "Some of these results are doubtful; see the notes after them.", "values": {"sites": {"Co": {"Vzz_1e21_V_per_m2": 0.65, "asymmetry": 0.42, "isotope": "59Co", "quadrupole_coupling_size_MHz": 6.58, "highest_NQR_line_MHz": 1.38}, "Ni1": {"Vzz_1e21_V_per_m2": -1.18, "asymmetry": 0.6, "isotope": "61Ni", "quadrupole_coupling_size_MHz": 4.63, "highest_NQR_line_MHz": 2.45}, "Ni2": {"Vzz_1e21_V_per_m2": 0.6, "asymmetry": 0.28, "isotope": "61Ni", "quadrupole_coupling_size_MHz": 2.36, "highest_NQR_line_MHz": 1.2}, "Ni3": {"Vzz_1e21_V_per_m2": -1.38, "asymmetry": 0.32, "isotope": "61Ni", "quadrupole_coupling_size_MHz": 5.4, "highest_NQR_line_MHz": 2.74}, "Ni4": {"Vzz_1e21_V_per_m2": -1.74, "asymmetry": 0.97, "isotope": "61Ni", "quadrupole_coupling_size_MHz": 6.8, "highest_NQR_line_MHz": 3.9}, "Ni5": {"Vzz_1e21_V_per_m2": 1.01, "asymmetry": 1.0, "isotope": "61Ni", "quadrupole_coupling_size_MHz": 3.95, "highest_NQR_line_MHz": 2.28}, "Ni6": {"Vzz_1e21_V_per_m2": -0.54, "asymmetry": 0.34, "isotope": "61Ni", "quadrupole_coupling_size_MHz": 2.13, "highest_NQR_line_MHz": 1.09}, "Ni7": {"Vzz_1e21_V_per_m2": 1.23, "asymmetry": 0.48, "isotope": "61Ni", "quadrupole_coupling_size_MHz": 4.83, "highest_NQR_line_MHz": 2.51}, "Pt": {"Vzz_1e21_V_per_m2": -1.28, "asymmetry": 0.53, "Vzz_axis": "along c"}}}, "structure": {"cell": {"a": 8.139, "b": 4.977, "c": 8.636}, "sites": [["Co", "2a", 0, 0, 0], ["Ni", "2b", 0.5, 0, 0.1667], ["Ni", "2b", 0.5, 0, 0.6676], ["Ni", "4c", 0.2503, 0, 0.8333], ["Ni", "4c", 0.256, 0, 0.3308], ["Ni", "4d", 0, 0.2496, 0.2485], ["Ni", "4e", 0.5, 0.2491, 0.9165], ["Ni", "8f", 0.2547, 0.2454, 0.0838], ["Pt", "2a", 0, 0, 0.4986]], "relaxed_in": "r²SCAN", "starting_structure": "a calculated one from the Alexandria database"}, "ground_state": {"method": "r²SCAN", "program": "our DFT code", "energy_above_hull_meV_per_atom": 29, "magnetic_order": "ferromagnetic"}, "notes_on_the_results": {"notes": ["At Pt, a coarser mesh of k-points changes the gradient by 24%.", "By Löwdin's projections in our DFT code, Pt's d orbitals hold 9.03 electrons, and dxy + dx²−y² − (dxz + dyz)/2 − dz² is 0.00, with z along the axis of Vzz. These counts move charge from anions to cations, so they compare only between sites with like neighbours, and to about 0.03 electron. A positive imbalance makes Vzz more positive, but uneven p orbitals, which aren't counted, often outweigh it.", "The gradient at Pt is what is left of large parts that cancel.", "The gradient at Ni1, Ni2, Ni3, Ni4, Ni5, Ni6 and Ni7 is less sure than the known error says. In our repeats of gradients over 0.3 × 10²¹ V/m² that passed our other checks, our DFT code's and VASP's sizes differed by over a quarter at 17 of 48 sites of Ni, against 4% of the sites of most other elements.", "At Co, Ni1, Ni2, Ni3, Ni4, Ni5, Ni6 and Ni7, a coarser mesh of k-points may change the gradient by up to a quarter, or by 0.04 × 10²¹ V/m² where it is small.", "Where the asymmetry is near 1, Vzz's sign and axis say little."]}, "run_times": {"this_property": ["Our DFT code, r²SCAN single point with electric field gradients (16 atoms, 1,080 k-points, spin-polarised): 5.0 min on 16 vCPUs (Intel Xeon).", "Our DFT code, r²SCAN single point with electric field gradients on a coarser k-mesh as a check (16 atoms, 480 k-points, spin-polarised): 2.3 min on 16 vCPUs (Intel Xeon).", "Our DFT code, r²SCAN single point (16 atoms, 1,296 k-points, spin-polarised): 6.0 min on 16 vCPUs (AMD EPYC).", "Together these used 3.6 vCPU-hours."]}}